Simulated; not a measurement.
{"formula": "MgPd6Zn5", "space_group": "Cmmm", "property": "plasma frequency and Fermi velocity", "method": {"name": "r²SCAN", "program": "The DFT code and BoltzTraP2 26.3.1", "known_error": "In our tests on 28 metals, its plasma frequencies missed the measured ones by 13% in the median and were mostly too high, most of all in the magnets Fe and FeSn, at 1.7 and 2.6 times the measured."}, "notes": ["BoltzTraP2 interpolated the bands from 551 irreducible k-points. The sums over the Fermi surface are at 300 K, without spin–orbit coupling. The plasma frequency is Drude's, unscreened. All electrons are taken to have one mean free path λ, which isn't calculated. Correlations that make electrons heavier are left out."], "values": {"plasma_frequency_eV": 6.79, "rms_fermi_velocity_1e5_m_per_s": 10.9, "resistivity_times_mean_free_path_1e-16_ohm_m2": 12.2, "lowest_plasma_frequency_eV": 5.75, "highest_plasma_frequency_eV": 8.44, "resistivity_times_mean_free_path_along_best_axis_1e-16_ohm_m2": 8.09, "resistivity_times_mean_free_path_along_worst_axis_1e-16_ohm_m2": 16.4}, "structure": {"cell": {"a": 4.107, "b": 12.331, "c": 6.708}, "sites": [["Mg", "2a", 0, 0, 0], ["Pd", "4l", 0, 0.5, 0.256], ["Pd", "8n", 0, 0.1683, 0.2539], ["Zn", "2d", 0, 0, 0.5], ["Zn", "4i", 0, 0.3327, 0], ["Zn", "4j", 0, 0.3341, 0.5]], "relaxed_in": "r²SCAN", "starting_structure": "a calculated one from the Alexandria database"}, "ground_state": {"method": "r²SCAN", "program": "dft", "energy_above_hull_meV_per_atom": 1, "magnetic_order": "none"}, "notes_on_the_results": {"notes": ["The plasma frequency is 8.44 eV along c, 5.84 along b and 5.75 along a, with a root mean square of 6.79. On their own k-mesh, these sums have 0.21 states per eV and atom at the Fermi level.", "The resistivity times λ is 8.09 × 10⁻¹⁶ Ω m² along c, 16.1 along a and 16.4 along b, with a harmonic mean of 12.2."]}, "run_times": {"this_property": ["r²SCAN single point with band energies, 5 runs (12 atoms, 300 k-points): from 8 s (bands at 88 k-points) to 27 s (bands at 320 k-points) on 16 vCPUs (AMD EPYC), summing to 96 s.", "BoltzTraP2, band interpolation and Boltzmann transport, 3 runs (12 atoms, 7 bands): from 10 s (88 irreducible k-points) to 12 s (551 irreducible k-points) on 4 vCPUs (AMD EPYC), summing to 33 s.", "Together these used 28 vCPU-minutes."]}}